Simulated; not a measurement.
{"formula": "Sr3TaP4", "space_group": "Pnma", "property": "relaxed structure and formation energy", "method": {"name": "r²SCAN+rVV10", "program": "dft"}, "notes": ["A learned potential took the relaxation's first steps, and DFT finished it. No distortion of lower symmetry was looked for, except any that an order of spins or orbitals brings, so the crystal may be unstable against one.", "The values with spin–orbit coupling rest on a further run, with no atom moved. All the others leave it out.", "The hull is built from a list of measured and predicted phases of these elements, in the same method. Most of those were relaxed by a learned potential and then loosely by DFT, which in a few left the potential's cell as it was.", "In our tests the cohesive energies of 22 transition metals missed by 0.4 eV per atom on average, and a compound carries its elements' errors in proportion.", "The states at the Fermi level are averaged over about 0.1 eV.", "A label such as Sr1 counts that element's sites, in the structure's order.", "Our list of phases has no other structure of this formula, so none was compared."], "values": {"formation_energy_eV_per_atom": -1.107, "energy_above_hull_meV_per_atom": 99, "cohesive_energy_eV_per_atom": 4.65, "band_gap_eV": 0.0, "states_at_fermi_level_per_eV_per_atom": 0.09, "unenhanced_sommerfeld_coefficient_mJ_per_K2_per_mol_of_atoms": 0.21, "density_g_per_cm3": 4.58, "volume_Å3_per_atom": 25.71, "magnetic_order": "none", "formation_energy_with_spin_orbit_eV_per_atom": -1.106, "band_gap_with_spin_orbit_eV": 0.0, "states_at_fermi_level_with_spin_orbit_per_eV_per_atom": 0.08, "dimensions_of_bonding": 3, "is_polar": false, "nearest_neighbours_Å": {"Ta–P": 2.32, "Sr–P": 3.0}, "neighbours": {"Sr1": "7 P at 3.00 to 3.28 Å", "Sr2": "7 P at 3.01 to 3.45 Å", "Ta": "4 P (1 at 2.32, 1 at 2.37 and 2 at 2.41 Å) [TaP₄ tetrahedron, angles 104 to 125°]", "P1": "1 Ta at 2.37 Å and 6 Sr at 3.06 to 3.45 Å", "P2": "1 Ta at 2.32 Å and 5 Sr (1 at 3.00, 2 at 3.01 and 2 at 3.03 Å)", "P3": "1 Ta at 2.41 Å, 1 P at 2.43 Å (Ta–P–P 134°) and 5 Sr at 3.11 to 3.33 Å"}, "shortest_distances_of_other_pairs_Å": {"Sr–Ta": 3.54, "Sr–Sr": 3.8}, "lowest_mixture_of_other_formulas": [{"formula": "SrP", "space_group": "P-62m", "share_of_atoms": 0.75, "formation_energy_eV_per_atom": -1.258, "structure_is_from": "the Materials Project"}, {"formula": "TaP", "space_group": "I4_1md", "share_of_atoms": 0.25, "formation_energy_eV_per_atom": -1.046, "structure_is_from": "the Materials Project"}], "energy_above_that_mixture_meV_per_atom": 99}, "structure": {"cell": {"a": 8.557, "b": 10.213, "c": 9.412}, "sites": [["Sr", "4c", 0.1432, 0.25, 0.0791], ["Sr", "8d", 0.0595, 0.5488, 0.3082], ["Ta", "4c", 0.2444, 0.25, 0.5223], ["P", "4c", 0.0008, 0.25, 0.4026], ["P", "4c", 0.1877, 0.25, 0.7633], ["P", "8d", 0.1317, 0.5413, 0.9839]], "relaxed_in": "r²SCAN+rVV10", "before_relaxation": {"source": "a calculated one from the Alexandria database", "space_group": "Pnma", "cell": {"a": 8.62, "b": 10.259, "c": 9.487}, "sites": [["Sr", "4c", 0.1425, 0.25, 0.0776], ["Sr", "8d", 0.0604, 0.5493, 0.3077], ["Ta", "4c", 0.2441, 0.25, 0.5222], ["P", "4c", 0.0005, 0.25, 0.403], ["P", "4c", 0.1874, 0.25, 0.7631], ["P", "8d", 0.1312, 0.5409, 0.9839]]}}, "notes_on_the_results": {"notes": ["Through its 7 P, Sr1 shares faces with 6 Sr, edges with 2 Sr and 1 Ta, and corners with 8 Sr and 5 Ta. Through its 7 P, Sr2 shares faces with 4 Sr, edges with 4 Sr and 3 Ta, and corners with 10 Sr and 1 Ta. Through its 4 P, Ta shares edges with 7 Sr, and corners with 7 Sr.", "The formation energy is relative to fcc Sr (ferromagnetic in r²SCAN+rVV10, unlike the real metal; the moments lower that metal by about 8 meV per Sr atom), bcc Ta and black P (measured enthalpies usually start from red P or else from white P, which lies higher).", "No moments survive from a start with parallel spins.", "With spin–orbit coupling it has no gap, as the last band that the electrons could fill and the next overlap by at least 0.05 eV. Without it there is none, as they overlap by at least 0.07 eV. The two overlaps come from different k-points, so a change in them needn't all be the coupling's."], "on_the_method": {"known_error": "On compounds with a large volume per atom in our tests, it missed measured formation enthalpies by 0.06 eV per atom and volumes by 1.7% on average. Its competing phases and elements may have used any of our builds. Put on one zero, their energies agreed within 0.13 meV per atom in nine of ten, but about one magnetic run in fifty ended in another state."}}, "run_times": {"relaxation_and_ground_state": ["The learned potential PET-MAD, first guess at the structure, which DFT may not use (32 atoms): 11 s on 4 vCPUs (Intel Xeon).", "r²SCAN+rVV10 single point, 5 runs (32 atoms): from 6 s (54 k-points, light settings) to 46 s (120 k-points) on 16 vCPUs, summing to 1.8 min.", "r²SCAN+rVV10 relaxation (32 atoms, 36 k-points, 7 steps): 18 s on 16 vCPUs (AMD EPYC).", "r²SCAN+rVV10 single point with band energies (32 atoms, 54 k-points, bands at 63 k-points): 58 s on 16 vCPUs (Intel Xeon).", "r²SCAN+rVV10 single point with density of states (32 atoms, 36 k-points, 288-point k-mesh for the density of states): 45 s on 16 vCPUs (Intel Xeon).", "r²SCAN+rVV10+SOC single point with density of states (32 atoms, 36 k-points, 288-point k-mesh for the density of states): 67 s on 16 vCPUs (AMD EPYC).", "r²SCAN+rVV10+SOC single point with band energies (32 atoms, 36 k-points, bands at 9 k-points): 28 s on 16 vCPUs (AMD EPYC).", "Together these used 88 vCPU-minutes."]}}